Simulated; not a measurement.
{"formula": "Pr4O4(PO4)Cl", "space_group": "Pmn2_1", "property": "orbital make-up of the electronic states", "method": {"name": "r²SCAN, with Löwdin's projections of the states", "program": "our DFT code", "known_error": "In our tests on 61 crystals, our DFT code and VASP agreed within 0.05 eV on a centre and 1 point on a share nine times in ten, but another choice of orbitals often changes a share by 10 to 60% of itself, and typically moves a centre by 0.1 eV, or by 0.3 for an early metal's d and 0.7 for a metal's p."}, "notes": ["Our DFT code projects the states on free atoms' orbitals, made orthogonal by Löwdin's method, and our own script averages over energy, so counts and shares are approximate.", "A shell's centre is the mean energy of the middle 80% of its filled states, over all its element's atoms, and its marks are the means around their 10% and 90% points. Its count includes its share of the bonds, so a formally empty shell has one too.", "What a shell has below the lowest energy that is counted, as in the 2s bands of N, O and F, is left out, so its count can be short.", "Energies are from the valence-band top, and states are counted down to −12 eV. A shell may have gaps between its marks, so its centre is a mean and needn't be a level. Weight in a distant band can pull a mark far out, and the centre too.", "The shares of the highest filled and the lowest empty state are means over any states that are degenerate with them. Those within 0.3 eV can differ, since a flatter band nearby can outweigh that state.", "The rest of the states lies in shells that aren't named, such as most elements' outer s, or in no orbital, as between the atoms. At the lowest empty state it is so large that the named shells are a poor description. Most metals' empty p shells aren't projected on, so their neighbours' counts and shares take in part of that weight.", "The d shell of Pr is wide enough to take in part of the neighbours' states, so its weight in the filled states can be too high.", "The remaining notes are on the crystal's structure and ground state.", "Pr is calculated as trivalent, with its 4f electrons held in the core, so their moment and levels are left out. Its PAW file is pslibrary's, regenerated with an added f projector that was set by agreement with VASP.", "Pr's filled 4f level can really lie above the anions' bands, and narrow the gap greatly.", "The gap in r²SCAN is usually too narrow, unless a real 4f level lies inside it."], "caution": "The crystal's structure or ground state is in some doubt; see the notes after the results.", "structure": {"cell": {"a": 13.161, "b": 5.824, "c": 5.885}, "sites": [["Pr", "4b", 0.1599, 0.0116, 0], ["Pr", "4b", 0.1668, 0.4927, 0.4717], ["P", "2a", 0, 0.5271, 0.9393], ["O", "2a", 0, 0.4392, 0.69], ["O", "2a", 0, 0.7919, 0.9326], ["O", "4b", 0.0944, 0.4359, 0.064], ["O", "4b", 0.2335, 0.7548, 0.7406], ["O", "4b", 0.2531, 0.7589, 0.2329], ["Cl", "2a", 0, -0.0221, 0.4057]], "relaxed_in": "r²SCAN", "starting_structure": "a calculated one from the Materials Project"}, "values": {"filled_shells": {"Pr 5d": {"electrons_per_atom": 1.2, "centre_eV": -1.89, "lower_mark_eV": -3.9, "upper_mark_eV": -0.7}, "P 3p": {"electrons_per_atom": 1.1, "centre_eV": -5.18, "lower_mark_eV": -5.3, "upper_mark_eV": -3.6}, "O 2p": {"electrons_per_atom": 4.9, "centre_eV": -1.81, "lower_mark_eV": -4.7, "upper_mark_eV": -0.3}, "Cl 3p": {"electrons_per_atom": 5.6, "centre_eV": -1.49, "lower_mark_eV": -2.6, "upper_mark_eV": -0.6}}, "shares_within_0.3_eV_of_the_valence_band_top_percent": {"O 2p": 89, "Cl 3p": 4, "Pr 5d": 3, "the rest": 3}, "shares_within_0.3_eV_of_the_conduction_band_bottom_percent": {"Pr 5d": 78, "O 2p": 8, "P 3p": 1, "Cl 3p": 1, "the rest": 13}, "shares_of_the_highest_filled_state_percent": {"O 2p": 94, "Pr 5d": 2, "the rest": 3}, "shares_of_the_lowest_empty_state_percent": {"Pr 5d": 32, "O 2p": 7, "the rest": 61}}, "ground_state": {"method": "r²SCAN", "program": "our DFT code", "energy_above_hull_meV_per_atom": 2, "magnetic_order_without_4f_moments": "none"}, "notes_on_the_results": {"notes": ["The remaining notes are on the crystal's structure and ground state.", "The crystal's relaxation moved far from the starting structure."]}, "run_times": {"this_property": ["Our DFT code, r²SCAN single point with density of states (28 atoms, 75 k-points, 500-point k-mesh for the density of states): 1.9 min on 16 vCPUs (AMD EPYC)."]}}